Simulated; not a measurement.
{"formula": "MgAu3In", "space_group": "Cm", "property": "Bader charges", "method": {"name": "r²SCAN, with Bader's analysis of the density", "program": "our DFT code", "known_error": "In our tests on over 100 crystals, our DFT code's and VASP's mean charges of an element differed by 0.01 e in the median, and by about 0.3 e at most, in perchlorates, where our DFT code's match a calculation with all the electrons."}, "notes": ["Sites are numbered by element in the order of the structure's list, and are given only where an element's atoms differ by 0.05 e or more.", "A Bader charge is not an oxidation state: in a salt it's usually smaller, and in an alloy it also counts how the atoms share the space.", "Our own script averages the atoms' charges, and gives any maximum of the density on a bond between two like atoms of a non-metal or metalloid to those atoms.", "Electrons between the atoms, as in an electride, count as an atom's unless the density has a maximum there.", "The values leave out spin–orbit coupling."], "structure": {"cell": {"a": 9.358, "b": 3.968, "c": 6.705, "beta": 132.49}, "sites": [["Mg", "2a", 0, 0, 0], ["Au", "2a", 0.2268, 0, 0.8553], ["Au", "2a", 0.3805, 0, 0.6021], ["Au", "2a", 0.7751, 0, 0.2013], ["In", "2a", 0.5906, 0, 0.4366]], "relaxed_in": "r²SCAN", "starting_structure": "a calculated one from the Alexandria database"}, "values": {"mean_charges_e": {"Mg": 1.63, "Au": -0.75, "In": 0.61}, "charges_of_unlike_sites_e": {"Au1": -0.79, "Au2": -0.73, "Au3": -0.73}, "mean_basin_volumes_Å3": {"Mg": 5.7, "Au": 22.8, "In": 17.8}}, "ground_state": {"method": "r²SCAN", "program": "our DFT code", "energy_above_hull_meV_per_atom": 54, "magnetic_order": "none"}, "run_times": {"this_property": ["Our DFT code, r²SCAN single point with Bader charges (5 atoms, 1,080 k-points): 83 s on 4 vCPUs (Intel Xeon)."]}}